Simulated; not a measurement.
{"formula": "Sr2CaP4", "space_group": "Fdd2", "property": "refractive index and optical absorption", "method": {"name": "r²SCAN+rVV10 by independent particles, moved to HSE06's gap, without excitons, local fields, phonons or spin–orbit coupling", "program": "dft", "known_error": "In our tests on 54 crystals with direct gaps over 1.2 eV, it missed the refractive index measured below the gap by 3% on average, while Abbe numbers were about a quarter too high, and absorption near the edge was often only half the measured."}, "notes": ["Local fields, which are strong in a molecule or a molecular ion, would lower the index most along its bonds, and can halve the birefringence.", "The onsets share the error of HSE06's gap. In our tests on 150 semiconductors to which it gave 1 to 4 eV, HSE06 missed the measured gap by 0.3 eV on average, and was up to about 1 eV too narrow in ionic ones."], "caution": "The crystal's structure or ground state is in some doubt; see the notes after the results.", "structure": {"cell": {"a": 14.197, "b": 17.255, "c": 5.632}, "sites": [["Sr", "16b", 0.0023, 0.1688, 0], ["Ca", "8a", 0, 0, 0.4885], ["P", "16b", 0.0799, 0.4991, 0.4914], ["P", "16b", 0.0958, 0.1724, 0.5006]], "relaxed_in": "r²SCAN+rVV10", "starting_structure": "a calculated one, made by putting other elements into a structure from the Materials Project or the Crystallography Open Database and relaxing it with the learned potential PET-OMat"}, "values": {"refractive_index_at_long_wavelengths": 2.95, "electronic_permittivity": 8.69, "refractive_index_at_589_nm": 3.46, "refractive_index_at_589_nm_by_polarisation": {"along a": 4.01, "along b": 3.05, "along c": 3.32}, "birefringence_at_long_wavelengths": 0.301, "birefringence_at_589_nm": 0.955, "abbe_number": null, "onset_of_direct_absorption_at_1_per_μm_eV": 1.78, "onset_above_band_gap_eV": 0.28, "onset_of_direct_absorption_at_10_per_μm_eV": 1.98, "direct_absorption_at_589_nm_per_μm": 17, "efficiency_of_an_ideal_solar_cell_0.5_μm_thick_by_direct_absorption_percent": 23.1}, "ground_state": {"method": "r²SCAN+rVV10", "program": "dft", "energy_above_hull_meV_per_atom": 14, "magnetic_order": "none"}, "notes_on_the_results": {"notes": ["Every transition is moved up by 0.44 eV, which makes the least direct gap 1.63 eV, as in HSE06. The band gap in HSE06 is 1.49 eV, and without phonons nothing is absorbed between the two.", "The transition across r²SCAN+rVV10's least direct gap, at Γ, is weak: its Kane energy 2|p|²/m is 0.31 eV, as a mean over polarisations (0.00 along a, 0.92 along b and 0.00 along c). The first transition at that point whose mean Kane energy is 1 eV or more lies 1.74 eV higher.", "Some polarisation reaches 1 per μm at 1.71 eV, and at 1.88 eV all of them do, a spread of 0.17 eV. By axis, it is first reached at 1.76 eV along a, 1.71 eV along b and 1.88 eV along c.", "Up to 9 eV, the mean ε₂, smoothed, has peaks of 9.1 at 3.0 eV, 9.0 at 3.6 eV and 9.5 at 5.4 eV.", "Light of 589 nm lies above the direct gap, so the index there is the real part of a complex one, which we haven't tested and which can change fast with the wavelength. The mean index doesn't rise from 656 nm to 486, where it is 3.75 and 3.72, so it has no Abbe number.", "Sunlight (AM1.5G) offers 29.2 mA/cm² above the band gap of 1.49 eV, of which a film 500 nm thick on a mirror, with no reflection at its front, absorbs 21.2 by direct transitions. With only the radiative loss of a perfect absorber with that gap, a film's efficiency would be 23.1%.", "The remaining notes are on the crystal's structure and ground state.", "At its size, the gap in r²SCAN+rVV10 is typically 20 to 40% too narrow, by our tests, and can be under half the real one."]}, "run_times": {"this_property": ["HSE06 single point with band energies (14 atoms, 75 k-points, bands at 6 k-points): 62 s on 16 vCPUs (AMD EPYC).", "r²SCAN+rVV10 single point with independent-particle optics, 2 runs (14 atoms, 48 k-points): 49 s (1 k-point for the optics, 52 empty bands) and 7.4 min (94 empty bands) on 4 vCPUs (AMD EPYC).", "Together these used 49 vCPU-minutes."]}}